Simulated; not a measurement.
{"title": "A matched pair for the selective deposition of HfO₂: HfCp₂Me₂, with Hacac as the inhibitor, on W(110) and on Si₃N₄", "precursor": "HfCp₂Me₂ [bis(cyclopentadienyl)dimethylhafnium]", "inhibitor": "Hacac [acetylacetone (enol)]", "co-reactant": "H₂O [water]", "series": ["Selective deposition: each precursor, after Hacac [acetylacetone (enol)], on two surfaces. The first is bare W(110), and the second is amorphous Si₃N₄ with 4.3 NH₂ and 4.3 NH per nm²", "Selective deposition: HfCp₂Me₂ [bis(cyclopentadienyl)dimethylhafnium], after each inhibitor, on two surfaces. The first is bare W(110), and the second is amorphous Si₃N₄ with 4.3 NH₂ and 4.3 NH per nm²"], "method": "Plane-wave PAW DFT, on periodic slabs. Learned potentials quenched any glass and proposed the poses and paths, and r²SCAN+rVV10 refined the lowest, so it gives the structures, bond lengths and charges. The other functionals' energies are single points on those structures, with hybrids only where the slab has a gap. A lower pose or path may exist, and only a few sorts of first reaction were searched. On a layer those were up to three sorts at what is left of the surface, and one attack on the inhibitor.", "known_errors": "Such calculations failed our test of whether they predict a measured selectivity. A kinetic rule, which we fixed beforehand, turned their energies into a call of growth on one surface, on the other, or with no selectivity. It was right for 22 of 50 published cases (44%), where always saying “no selectivity” is right for 25. Of the 25 selective cases it got 6 and had 3 backwards, and it called 9 of the other 25 selective. Where all the functionals agreed it was right for 19 of 38. On 24 further cases it got 11, as does that same guess. This tests the slabs, the energies and that rule together, and says nothing of any one energy's accuracy. The simpler comparisons of rates that are given here weren't tested themselves, and neither they nor the methods' agreement should be read as a forecast of whether or where a film grows. Each surface is one small, ideal patch, which is taken to stay as it is. A rate is that of the most reactive site that was found, however scarce, so a face with few such sites can seem as reactive as one with many. Steps, grain boundaries, dirt, later reactions, the precursor's decomposition in the gas and the growth of nuclei are left out, so a ratio of first steps' rates isn't a film's selectivity. This method's transition states missed our check against measurements: r²SCAN+rVV10 put 18 of 19, mostly of small molecules on silicon and metals, lower against the gas than experiments do, and was off by 0.38 eV on average (76% of their mean size, or 3.7 decades in a rate at 250 °C), and rev-vdW-DF2 by 0.30 eV (59%). A second check judged r²SCAN+rVV10's mean errors by pass marks that we fixed beforehand. Its measurements are mostly of small molecules, and its desorptions mostly of weakly bound ones, near 200 K. The 55 free-energy barriers to desorption from metals were 22% off, mostly too high, which passes, but is no better than guessing one value for all (rev-vdW-DF2 was 30% off, mostly too low, and misses). Without Au and Ag r²SCAN+rVV10's error is 32%, which would miss. The 31 on bare oxides and graphite were 18% off, which passes (rev-vdW-DF2 was 29% off, and misses). The 20 prefactors of desorption were 1.5 decades off, mostly too high, which only just passes, but is no better than guessing one value for all. The 16 free-energy barriers to a first reaction on metals were 26% off, mostly too low, which misses (rev-vdW-DF2 was 26% off, mostly too low, and misses). The 14 free-energy barriers to a layer's decomposition on metals were 51% off, mostly too high, which misses, and is no better than guessing one value for all (rev-vdW-DF2 was 50% off, and misses). The worst was four times too high, in a perfect layer that left its fragments no free site, and 3 more layers gave no value. The 10 chances that a precursor reacts at a collision were 4.2 decades off, too high in 8, which misses, and is no better than guessing one value for all (rev-vdW-DF2 was 4.0 decades off, too high in 8, and misses). About half of those references are our estimates from the dose that saturates a face, whereas the calculation is for its best site. The 12 chances that H₂ or CH₄ reacts at a collision with a metal were 1.6 decades off, too high in 12, which passes (rev-vdW-DF2 was 1.0 decades off, too high in 10, and passes). The 43 full layers' densities were 27% off, which misses. On metals the outcome was right for 42 of 43 molecules that react on heating, and 18 of 27 that leave whole, which misses. Another 5 of its slowest cases hadn't ended. No rate was checked for a precursor of Mo, Ru or Hf, on a native oxide, or for any precursor on a layer. The Si₃N₄ slab isn't in its lowest form. The values here count from the slab as it was prepared, unless they say otherwise.", "definitions": "Energies are electronic ones, in eV, with no zero-point term. A binding energy, a top and a reaction energy count from the surface and the molecule apart, and are negative where they lie lower. A reaction's top is its highest saddle, or what stands in for one, and its products may lie higher still. Its barrier is that top above the whole molecule's bound state, as it's given. No barrier was searched between that state and the gas or a path's start, so the desorption barrier is taken as the binding's size. A reaction's values are those of the site where its path was followed, and its product may lie lower at another. A table of the fastest reaction's rates takes each method's own fastest at each temperature. But on a layer each reaction's way in from the gas was followed too, and gives the top where it's the harder step. A layer's loss counts from the intact layer, with any co-reactant apart. It's that of one of the better-held molecules, so a weaker one may go sooner, and the last ones later. A method that has no value for it is given r²SCAN+rVV10's in the fates. Those and the uptakes are a freshly dosed layer's, before any co-reactant. A star marks what is bound to the surface, and ·H a molecule or ligand that has taken up a hydrogen.", "rates": {"about": "Rates are by transition-state theory, from each named method's energies on r²SCAN+rVV10's structures, with a value for each temperature. The spread is the range of the methods' logarithms. rev-vdW-DF2 and optB88-vdW are close kin, so their agreement shows little. Gases are ideal, with their translation, rigid rotation, symmetry number and spin. Calculated vibrations are r²SCAN+rVV10's harmonic ones, of the whole molecule and of the surface's light atoms that it engages. A small imaginary one counts as real, and any under 50 cm⁻¹ is raised to that. Estimated vibrations come from a rule of ours, which turns a gas's rigid motions into soft vibrations and is fitted to calculated ones, so their prefactors are only typical ones. On 919 calculated states, most of them outside that fit, it misses the free energy's thermal part by 12% on average (about 13-fold in a rate at 280 °C), and by far more with bulky ligands, so it's shifted to match a like calculated state where there is one. For a bulky precursor that is bonded or reacting on an insulator's layer, that shift instead comes from fits of ours to how tightly its structure is held, made on about 4,000 calculated states. With each face left out in turn, they miss those states' thermal part by 5% on average (about threefold in a rate at 250 °C). They're less sure in the most crowded states, and at a top that is no saddle. On a conductor's layer the same fits are used, and are less sure, since they were made on insulators. They're corrected there by half of their mean miss on the clean face, for that precursor or else for others. Every site is taken to cover 0.2 nm², to match the calculated one, to ignore its neighbours and to trap each molecule that strikes it while it's empty. Desorption follows from that by detailed balance. “At once” marks a constant over kT/h, about 10¹³ s⁻¹, where this theory fails and no spread is given. A reaction's rate is how fast an unreacted site is converted for good, if that were its only reaction. A product can fall back until its by-product leaves, or until a further step uses it up, which is assumed to take a second. Only the time that a site spends unreacted is counted, so a rate can exceed that step's. A layer's group that leaves as a molecule counts as lost only once it's in the gas. An H atom that splits off an arriving molecule on a metal is assumed not to return. The rate includes the wait for a molecule, so it can't exceed the collisions, and methods that all reach that limit may still differ on the barrier. Tunnelling, other conformers and a weakly bound molecule's free gliding are left out, so the spread isn't the whole error. These are single steps on an ideal face, and not rates of growth.", "celsius": [150, 250, 350], "pressures_Pa": {"precursor": 10, "inhibitor": 100, "co-reactant": 100}}, "surfaces": {"W(110)": {"is": "bare W(110)", "work_function_eV": {"r²SCAN+rVV10": 4.99}}, "Si₃N₄": {"is": "amorphous Si₃N₄ with 4.3 NH₂ and 4.3 NH per nm²", "note": "This is one patch of 1.2 nm² of one glass, whose sites differ from each other and from other patches'. Its top has tetrahedra that share an edge, which may be unusually reactive.", "slab's_band_edges_from_the_vacuum_eV": {"r²SCAN+rVV10": {"highest_filled": -4.53, "lowest_empty": -0.76}, "HSE06-D3(BJ)": {"highest_filled": -5.15, "lowest_empty": -0.75}}}}, "precursor_on_the_clean_surfaces": {"Si₃N₄": {"cell": "1.16 nm², 105 atoms before the gas, 1×1 k-points and 510 eV", "whole_molecule": {"held_by": "no bond or hydrogen bond, going by distances", "shortest_distances_Å": {"its C to the face's H": 2.35}, "bader_charge_of_the_bound_molecule_e": 0.0, "binding_energy_eV": {"r²SCAN+rVV10": -0.86, "rev-vdW-DF2": -0.73, "optB88-vdW": -0.98, "HSE06-D3(BJ)": -0.98, "ωB97M-V": -0.98, "spread": "0.25 eV (29%)"}, "vibrations": "calculated", "desorption": {"log10_prefactor_per_second_at_250_C": 17.7, "log10_rate_constant_per_second": {"r²SCAN+rVV10": [8.7, 10.4, 11.6], "rev-vdW-DF2": [10.3, 11.7, 12.7], "optB88-vdW": [7.3, 9.3, 10.6], "HSE06-D3(BJ)": [7.3, 9.3, 10.6], "ωB97M-V": [7.4, 9.4, 10.7], "spread": [3.0, 2.1]}}}, "fastest_reaction_by_r²SCAN+rVV10_at_250_C": {"equation": "N–H* + HfCp₂Me₂ → N–Hf(C₅H₅)₂Me* + CH₄", "sort": "exchange of its Me with the face's N–H", "lengths_at_its_top_Å": {"N–H, parting": 1.29, "Hf–C, parting": 2.62, "H–C, forming": 1.43, "Hf–N, forming": 2.3}, "reaction_energy_with_the_by_product_in_the_gas_eV": {"r²SCAN+rVV10": -1.81, "rev-vdW-DF2": -1.7, "optB88-vdW": -1.92, "HSE06-D3(BJ)": -1.97, "ωB97M-V": -1.87, "spread": "0.27 eV (15%)"}, "desorption_barrier_of_the_by_product_eV": {"r²SCAN+rVV10": 0.2, "rev-vdW-DF2": 0.18, "optB88-vdW": 0.26, "HSE06-D3(BJ)": 0.21, "ωB97M-V": 0.22, "spread": "0.08 eV (40%)"}, "vibrations": "calculated", "log10_prefactor_per_second_at_250_C": 10.8}, "other_reactions": [{"equation": "N–H* + HfCp₂Me₂ → N–Hf(C₅H₅)Me₂* + CpH", "doubts": ["Its top is the highest structure on the lowest way through all that DFT's search calculated, and may be no true saddle."], "r²SCAN+rVV10": {"reaction_energy_with_the_by_product_in_the_gas_eV": 0.52, "the_same_with_the_product_settled_to_a_lower_form_which_the_rates_do_not_use_eV": 0.32}}]}}, "inhibitor_on_the_clean_surfaces": {"W(110)": {"cell": "1.13 nm², 64 atoms before the gas, 3×3 k-points and 540 eV", "whole_molecule": {"held_by": "2 bonds between its O and the face's W and 6 bonds between its C and the face's W", "shortest_distances_Å": {"its C to the face's W": 2.2}, "its_most_stretched_bond": "C–O, by 11%", "bader_charge_of_the_bound_molecule_e": -1.36, "binding_energy_eV": {"r²SCAN+rVV10": -3.12, "rev-vdW-DF2": -2.61, "optB88-vdW": -2.42, "spread": "0.70 eV (22%)"}, "vibrations": "calculated", "desorption": {"log10_prefactor_per_second_at_250_C": 20.7, "log10_rate_constant_per_second": {"r²SCAN+rVV10": [-16.9, -9.7, -4.8], "rev-vdW-DF2": [-10.7, -4.7, -0.6], "optB88-vdW": [-8.5, -2.9, 0.9], "spread": [8.4, 6.8, 5.7]}}}, "fastest_reaction_by_r²SCAN+rVV10_at_250_C": {"equation": "Hacac → C₅H₇O₂* + H*, by C–H scission", "doubts": ["Some of these results are doubtful; see the notes after them."], "sort": "scission of one of its C–H bonds", "lengths_at_its_top_Å": {"C–H, parting": 1.46}, "bader_charge_of_the_gas's_atoms_at_its_end_e": -1.91, "barrier_eV": {"r²SCAN+rVV10": 0.19, "rev-vdW-DF2": 0.18, "optB88-vdW": 0.21, "spread": "0.03 eV (16%)"}, "vibrations": "calculated", "log10_prefactor_per_second_at_250_C": 13.2, "notes_on_the_results": {"doubts": ["Its reaction energy is that of a lower form of the product, to which no way was calculated."]}}, "log10_rate_of_the_fastest_reaction_per_site_per_second": {"r²SCAN+rVV10": [5.4, 5.4, 5.3], "rev-vdW-DF2": [5.4, 5.4, 5.3], "optB88-vdW": [5.4, 5.4, 5.3], "spread": [0.0, 0.0, 0.0]}, "other_reactions": [{"equation": "Hacac → acac* + H*, by O–H scission"}]}, "Si₃N₄": {"cell": "1.16 nm², 105 atoms before the gas, 1×1 k-points and 540 eV", "whole_molecule": {"held_by": "2 hydrogen bonds between its O and the face's H", "shortest_distances_Å": {"its O to the face's H": 2.11}, "bader_charge_of_the_bound_molecule_e": 0.0, "binding_energy_eV": {"r²SCAN+rVV10": -0.72, "rev-vdW-DF2": -0.67, "optB88-vdW": -0.85, "HSE06-D3(BJ)": -0.76, "ωB97M-V": -0.76, "spread": "0.18 eV (25%)"}, "vibrations": "calculated", "desorption": {"log10_prefactor_per_second_at_250_C": 17.4, "log10_rate_constant_per_second": {"r²SCAN+rVV10": [10.2, 11.6, 12.5], "rev-vdW-DF2": [10.8, 12.0, 12.9], "optB88-vdW": [8.6, 10.3, 11.4], "HSE06-D3(BJ)": [9.7, 11.2, 12.2], "ωB97M-V": [9.6, 11.1, 12.1], "spread": [2.2, 1.7, 1.5]}}}, "fastest_reaction_by_r²SCAN+rVV10_at_250_C": {"equation": "NH₂* + Hacac → acac* + NH₃ (one of its paths)", "doubts": ["Its top is the highest structure on the lowest way through all that DFT's search calculated, and may be no true saddle.", "Some of these results are doubtful; see the notes after them."], "sort": "condensation of its O–H with the face's N–H group", "lengths_at_its_top_Å": {"O–H, parting": 1.83, "H–N, forming": 1.02, "Si–O, forming": 1.73}, "barrier_eV": {"r²SCAN+rVV10": 1.0, "rev-vdW-DF2": 1.08, "optB88-vdW": 1.03, "HSE06-D3(BJ)": 1.06, "ωB97M-V": 0.92, "spread": "0.16 eV (16%)"}, "reaction_energy_with_the_by_product_in_the_gas_eV": {"r²SCAN+rVV10": -0.43, "rev-vdW-DF2": -0.37, "optB88-vdW": -0.56, "HSE06-D3(BJ)": -0.5, "ωB97M-V": -0.58, "spread": "0.21 eV (49%)"}, "vibrations": "calculated", "log10_prefactor_per_second_at_250_C": 11.9, "notes_on_the_results": {"doubts": ["An approximate top stands in for its transition state, so its rate is rough."]}}, "log10_rate_of_the_fastest_reaction_per_site_per_second": {"r²SCAN+rVV10": [-5.2, -4.3, -3.7], "rev-vdW-DF2": [-6.7, -5.5, -4.7], "optB88-vdW": [-4.1, -3.4, -2.9], "HSE06-D3(BJ)": [-5.5, -4.5, -3.8], "ωB97M-V": [-3.7, -3.1, -2.6], "spread": [3.0, 2.1]}, "other_reactions": [{"equation": "Hacac → acac* + H*, by O–H scission, opening one of the face's Si–N bonds", "notes_on_the_results": {"doubts": ["At 250 °C its product mostly falls back."]}}, {"equation": "NH₂* + Hacac → acac* + NH₃ (one of its paths)", "r²SCAN+rVV10": {"reaction_energy_with_the_by_product_in_the_gas_eV": -0.04, "the_same_with_the_product_settled_to_a_lower_form_which_the_rates_do_not_use_eV": -0.2}}]}}, "inhibitor_layers": {"W(110)": {"form": "a layer of C₅H₇O₂ from Hacac, held by C–W and O–W bonds (Hacac → C₅H₇O₂* + ½ H₂)", "molecules_in_the_cell": 4, "molecules_per_nm2": 2.7, "height_Å": 4.1, "bonds_to_the_face": {"C–W": {"for_each_molecule": 4.0, "mean_Å": 2.34}, "O–W": {"for_each_molecule": 4.5, "mean_Å": 2.16}}, "share_of_the_face_hidden_from_above": 0.91, "widest_opening_from_above_Å": 1.3, "widest_opening_with_one_missing_Å": 5.1, "energy_of_adding_the_first_eV": {"r²SCAN+rVV10": -3.42, "rev-vdW-DF2": -3.03, "optB88-vdW": -3.04, "spread": "0.39 eV (11%)"}, "loss_by_H₂O": {"equation": "C₅H₇O₂* + H₂O → Hacac + OH*", "doubts": ["Some of these results are doubtful; see the notes after them."], "top_eV": {"r²SCAN+rVV10": 0.13, "rev-vdW-DF2": 0.26, "optB88-vdW": 0.24, "spread": "0.13 eV (100%)"}, "note": "In r²SCAN+rVV10 its top is crossed far faster than this, and the rate is set by the escape of what leaves.", "reaction_energy_with_the_by_product_adsorbed_eV": {"r²SCAN+rVV10": 0.06, "rev-vdW-DF2": 0.15, "optB88-vdW": 0.13, "spread": "0.09 eV"}, "reaction_energy_with_the_by_product_in_the_gas_eV": {"r²SCAN+rVV10": 2.45, "rev-vdW-DF2": 2.14, "optB88-vdW": 2.11, "spread": "0.34 eV (14%)"}, "the_same_with_the_product_settled_to_a_lower_form_which_the_rates_do_not_use_eV": {"r²SCAN+rVV10": 1.88, "rev-vdW-DF2": 1.63, "optB88-vdW": 1.62, "spread": "0.26 eV (14%)"}, "vibrations": "calculated", "notes_on_the_results": {"doubts": ["The layer is crowded, in that its weakest molecule gains 0.5 eV less than a lone one in r²SCAN+rVV10. Any one molecule's loss can relieve that, so a fast loss may only thin the layer."]}}}, "Si₃N₄": {"form": "a layer of C₅H₇O₂ from Hacac, held by O–Si bonds, in place of some of the face's NH₂ (Hacac + NH₂* → C₅H₇O₂* + NH₃)", "molecules_in_the_cell": 4, "molecules_per_nm2": 3.4, "height_Å": 4.0, "bonds_to_the_face": {"O–Si": {"for_each_molecule": 1.0, "mean_Å": 1.68}}, "hydrogen_bonds": {"the face's N–H to its O": {"for_each_molecule": 1.0, "mean_Å": 2.02}}, "share_of_the_face_hidden_from_above": 0.93, "widest_opening_from_above_Å": 1.2, "widest_opening_with_one_missing_Å": 3.9, "face's_protons_left_in_the_cell": {"N–H": 7}, "energy_of_adding_the_first_eV": {"r²SCAN+rVV10": -0.43, "rev-vdW-DF2": -0.37, "optB88-vdW": -0.56, "HSE06-D3(BJ)": -0.5, "ωB97M-V": -0.58, "spread": "0.21 eV (49%)"}, "notes_on_the_results": {"doubts": ["By r²SCAN+rVV10 this form wouldn't be taken up in 100 s at 100 Pa and then stay for a second, between 100 and 300 °C, so the layer may not form."]}}}, "precursor_on_a_full_layer": {"Si₃N₄": "It isn't given here, since this layer isn't shown to stay at any of these temperatures, by any of the methods."}, "precursor_on_a_layer_with_one_molecule_missing": {"W(110)": {"cell": "1.48 nm², with 126 atoms in the slab and its layer, 2×2 k-points and a cutoff of 540 eV", "not_searched": ["No further reaction was searched, since in the learned potential the precursor reacts freely with the face itself."], "whole_molecule": {"held_by": "bonding of its C to the face's W", "shortest_distances_Å": {"its C to the face's W": 2.21}, "height_of_its_Hf_above_the_undisturbed_layer's_highest_heavy_atom_Å": 1.0, "bader_charge_of_the_bound_molecule_e": -1.11, "binding_energy_eV": {"r²SCAN+rVV10": -1.9, "rev-vdW-DF2": -1.59, "optB88-vdW": -1.56, "spread": "0.34 eV (18%)"}, "vibrations": "estimated", "desorption": {"log10_prefactor_per_second_at_250_C": 20.2, "log10_rate_constant_per_second": {"r²SCAN+rVV10": [-2.2, 2.1, 5.0], "rev-vdW-DF2": [1.5, 5.1, 7.5], "optB88-vdW": [1.9, 5.4, 7.7], "spread": [4.1, 3.3, 2.7]}}}, "fastest_reaction_by_r²SCAN+rVV10_at_250_C": {"equation": "HfCp₂Me₂ → Hf(C₅H₅)₂Me* + Me*", "doubts": ["Some of these results are doubtful; see the notes after them."], "sort": "scission of its Hf–Me bond", "vibrations": "estimated", "notes_on_the_results": {"doubts": ["Its energy rises all the way to its products, with no transition state. By r²SCAN+rVV10 at 250 °C its product mostly falls back, so its rate rests on the assumed further step, and would be higher if that is quicker, as when its parts move apart on the metal or one of them desorbs."]}}, "log10_rate_of_the_fastest_reaction_per_site_per_second": {"r²SCAN+rVV10": [-11.3, -9.1, -8.5], "rev-vdW-DF2": [-10.8, -9.7, -10.6], "optB88-vdW": [-9.2, -8.7, -9.8], "spread": [2.1, 1.0, 2.1]}}, "Si₃N₄": "It isn't given here, since this layer isn't shown to stay at any of these temperatures, by any of the methods."}, "comparison": {"about": "These are calculated steps on ideal slabs, and no forecast of whether or where a film grows, even where the methods agree. A rule that we built on such steps called 22 of 50 published cases of selective deposition rightly (44%), where always saying “no selectivity” gets 25. What follows comes from the same states as the rates above. The precursor's uptake is how often an empty site gains it for at least a second. Where the bound molecule stays that long, every collision is assumed to count, less any that a calculated saddle before that state turns back. Otherwise it's the collisions times the chance of its likeliest reaction that leaves its central atom there. It has a range where a product can fall back or carry that atom off, or where the whole molecule, if it ignored its neighbours, would fill most sites but leaves within a second, as the further step that uses that state up takes a second or no time. Where r²SCAN+rVV10 has a by-product leave within that second, its calculated exit is the further step, and gives no range. By our own criterion the inhibitor stays where a lone molecule takes the layer's form within 100 s at 100 Pa, and then can't return to the gas within a second. A form that loses an H to a metal, or an acidic one to a bare metallic nitride's N or a metal's adsorbed O (whose hop to the metal is assumed), stays instead unless it's over 0.2 eV uphill in free energy, with that H adsorbed or gone as H₂ at 0.1 Pa, and always where we lack the H's energy. The layer is then taken to be complete, unless heat removes one of its molecules, or takes one over the top of a scission on a metal (other than a β hydrogen's), within a second, which may only thin it, and the precursor then has no rate. Nor has it where a form that wouldn't last crosses such a top, or loses one of two fragments other than H, sooner than it returns to the gas. Otherwise, where no form stays the surface is taken to be clean, though a few molecules may still break there, and where only another form does, whose layer wasn't calculated, the precursor has no rate. A layer is full by our own cut-off on what a further molecule gains, and a missing molecule's site is as it was before the inhibitor came. Further bonds, cross-links and reactions of a molecule's leftover ligands are left out, and only a few sorts of loss were searched. A form that has given off a by-product is assumed not to return, though on a hydroxylated oxide it might, by taking a neighbouring OH's proton.", "the_inhibitor's_fate": {"W(110)": {"note": "These leave out its decomposition, which has no calculated rate.", "r²SCAN+rVV10": ["stays unless it decomposes", "stays unless it decomposes", "stays unless it decomposes"], "rev-vdW-DF2": ["stays unless it decomposes", "stays unless it decomposes", "stays unless it decomposes"], "optB88-vdW": ["stays unless it decomposes", "stays unless it decomposes", "stays unless it decomposes"]}, "Si₃N₄": {"r²SCAN+rVV10": ["reacts too slowly to stay", "reacts too slowly to stay", "reacts too slowly to stay"], "rev-vdW-DF2": ["reacts too slowly to stay", "reacts too slowly to stay", "reacts too slowly to stay"], "optB88-vdW": ["reacts too slowly to stay", "reacts too slowly to stay", "reacts too slowly to stay"], "HSE06-D3(BJ)": ["reacts too slowly to stay", "reacts too slowly to stay", "reacts too slowly to stay"], "ωB97M-V": ["reacts too slowly to stay", "reacts too slowly to stay", "reacts too slowly to stay"]}}, "log10_of_the_precursor's_uptake_on_W(110)_over_that_on_Si₃N₄": {"without the inhibitor": {"r²SCAN+rVV10": [8.1, 7.9, 7.7], "rev-vdW-DF2": [9.5, 9.0, 8.7], "optB88-vdW": [7.0, 7.0, 7.0], "spread": [2.5, 2.0, 1.7]}}, "at_250_C": {"the inhibitor": "By r²SCAN+rVV10, on W(110) the inhibitor stays unless it decomposes, and on Si₃N₄ it reacts too slowly to stay. On W(110) the layer's form comes from scission of its O–H bond, but a lone molecule mostly reacts by scission of one of its C–H bonds, from which no way to that form was calculated. On W(110) no rate is given for the layer's loss by heat. On Si₃N₄ the inhibitor would react in about 10^4.3 s, so a longer dose or a slightly lower barrier would leave some of it. On Si₃N₄ the inhibitor's own barrier is rough, as its top is no saddle.", "without the inhibitor": "By r²SCAN+rVV10, on W(110) the precursor binds by 4.4 eV and stays, and is assumed to be taken up at every collision, which is an upper limit, as any barrier on its way in is left out. On W(110) its bound state already has a bond far longer than in the gas, and so is partly reacted. On Si₃N₄ the precursor is taken up by reacting (N–H* + HfCp₂Me₂ → N–Hf(C₅H₅)₂Me* + CH₄), at about 10^-4 s⁻¹. Its calculated uptake is at least tenfold faster on W(110) by all 3 methods."}}, "run_times": {"about": "Measured hours of all the calculations that this pair draws on, most of which other records share. A card is a GPU.", "programs": ["dft", "dft", "PET-MAD-S 1.6.0", "simple-dftd3 1.7"], "r²SCAN+rVV10": {"core_hours": 1305.46, "card_hours": 0.45}, "rev-vdW-DF2": {"core_hours": 123.54}, "optB88-vdW": {"core_hours": 133.71}, "HSE06-D3(BJ)": {"core_hours": 1.35, "card_hours": 0.17}, "ωB97M-V": {"core_hours": 3.46, "card_hours": 0.32}, "searches, and other runs": {"core_hours": 498.15, "card_hours": 0.28}}}